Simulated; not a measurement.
{"formula": "MgCdSeS", "space_group": "P3m1", "property": "large polarons", "method": {"name": "r²SCAN+rVV10, by Fröhlich's model and Feynman's solution of it, from the band masses, the Born charges and the vibrations at Γ, with the response to a field in r²SCAN", "program": "dft", "known_error": "In our tests on six simple semiconductors and halides, the electrons' coupling lay within 20% of the value that follows from measurements in five (listed by Devreese, arXiv:cond-mat/0004497) and was half of it in CuCl (whose measured phonon we took from memory), and holes, edges of d or f bands and compounds of Pb, Bi or Po weren't tested."}, "notes": ["Spin–orbit coupling is left out. Where an edge is made of the levels of Se, other than s levels, it can change that carrier's mass severalfold, and the other values change with the mass.", "Masses are in electron masses, at the polar phonons' energy from each band edge, and α is the Fröhlich coupling. The model leaves out short-range forces, which can trap a carrier whatever its α.", "The remaining notes are on the crystal's structure and ground state.", "The gap in r²SCAN+rVV10 is typically 20 to 30% too narrow, by our tests."], "values": {"electron_frohlich_coupling": 0.678, "electron_polaron_binding_meV": 25, "electron_polaron_mass_m_e": 0.22, "hole_frohlich_coupling": 1.68, "hole_polaron_binding_meV": 63, "hole_polaron_mass_m_e": 2.2, "mean_longitudinal_polar_phonon_meV": 37}, "structure": {"cell": {"a": 4.176, "c": 6.747}, "sites": [["Mg", "1a", 0, 0, 0], ["Cd", "1b", "1/3", "2/3", 0.4843], ["Se", "1b", "1/3", "2/3", 0.876], ["S", "1a", 0, 0, 0.3619]], "relaxed_in": "r²SCAN+rVV10", "starting_structure": "a calculated one from the Open Quantum Materials Database"}, "ground_state": {"method": "r²SCAN+rVV10", "program": "dft", "energy_above_hull_meV_per_atom": 79, "magnetic_order": "none"}, "notes_on_the_results": {"notes": ["ε∞ is 4.79 and ε₀ is 7.67, and 1/ε∞ − 1/ε₀, as a mean over directions, is 0.0785. The longitudinal polar modes that screen most lie between 22 and 47 meV.", "Electrons, at Γ: the conductivity mass is 0.20, and α uses ⟨√m⟩² = 0.20. Summed over the polar modes, α is 0.68, and with a mean phonon of 37 meV the length √(ħ/2mω) is 23.0 Å. The polaron is bound by 25.2 meV, and its mass is 0.22.", "Holes, at Γ: the conductivity mass is 1.6, and α uses ⟨√m⟩² = 1.2, over 2 bands. Summed over the polar modes, α is 1.68, and with a mean phonon of 37 meV the length √(ħ/2mω) is 9.3 Å. The polaron is bound by 63.1 meV, and its mass is 2.2. The bands' mixing, which is left out, would make the polaron heavier. By direction and band, the masses run from about 0.28 to 2.5 or more, so one mass stands for them only roughly.", "Each band within 0.12 eV of an edge is calculated out to 0.4 Å⁻¹ from it, and interpolated smoothly between the calculated directions. The conductivity mass is from the carriers' mean squared speed in those bands, by Boltzmann's weights. Their kT is set to two fifths of the phonons' energy, so that a parabolic band's current would be carried at that energy.", "For the coupling and the range of masses, a band is taken as a parabola in each direction, which understates α and the polaron's mass where it flattens further out. Where it doesn't reach the phonons' energy, the parabola is fitted where it comes nearest to that, and is rough. In the coupling, a split-off band counts by its Boltzmann factor at 300 K, or is left out if it's over 0.04 eV away and flat in some direction. A polaron's mass is the conductivity mass times the factor that Feynman's whole solution gives for the ellipsoid that best fits its band."]}, "run_times": {"this_property": ["r²SCAN+rVV10 finite-difference Γ-point phonons with their ground state (4 atoms, 196 k-points): 15 s on 16 vCPUs (Intel Xeon).", "r²SCAN DFPT permittivity and Born charges with their ground state (4 atoms, 196 k-points, further k-points of its own for the field's response): 26 s on 4 vCPUs (Intel Xeon).", "r²SCAN+rVV10 single point with band energies (4 atoms, 144 k-points, bands at 56 k-points): 10 s on 4 vCPUs (Intel Xeon).", "Together these used 6.4 vCPU-minutes."]}}